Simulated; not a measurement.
{"formula": "CuAlTeS", "space_group": "I2_12_12_1", "property": "Seebeck coefficient against doping and temperature", "of": {"carriers": "electrons"}, "method": {"name": "Boltzmann equation at a constant relaxation time, on r²SCAN's bands with spin–orbit coupling", "program": "The DFT code and BoltzTraP2 26.3.1", "known_error": "In our only tests with gaps over 1 eV in r²SCAN, on three oxides and TiCoSb, whose gaps reach 2.2 eV, it fell short of all 14 measured coefficients, typically by a third."}, "notes": ["BoltzTraP2 interpolated the bands from 226 k-points that symmetry leaves distinct, and misses further points near the edges by about 2 meV.", "Each mass is that of one parabolic band with as many electrons and the same conductivity or Seebeck coefficient.", "The values without an axis are for grains of all orientations side by side.", "While one sign of carrier conducts, the coefficient depends on how the relaxation time changes with energy, and not on its length. The second set of values has scattering in proportion to the density of states, which in doped crystals missed measurements by more, nearly always falling short, and sometimes had the wrong sign.", "Doping only moves the Fermi level in the static crystal's bands, which is crude at 10²¹ per cm³. Phonon drag and polarons are left out, and whether the crystal can be so doped or so heated isn't calculated.", "The remaining notes are on the crystal's structure and ground state.", "r²SCAN puts Cu's and Ag's filled d levels too high, so such a compound's gap is typically 0.6 to 1.1 eV too narrow, and can close."], "caution": "Some of these results are doubtful; see the notes after them.", "structure": {"cell": {"a": 5.676, "b": 5.689, "c": 11.198}, "sites": [["Cu", "4c", 0, 0.25, 0.1009], ["Al", "4c", 0, 0.25, 0.6105], ["Te", "4a", 0.2376, 0, 0.25], ["S", "4b", 0.25, 0.5139, 0]], "relaxed_in": "r²SCAN", "starting_structure": "a calculated one from the Open Quantum Materials Database"}, "values": {"net_doping_per_cm3": [1e+18, 1e+19, 1e+20, 1e+21], "seebeck_coefficient_microvolt_per_K": {"300 K": [-318, -141, -41, null], "600 K": [-412, -222, -80, null], "900 K": [-469, -278, -119, null]}, "seebeck_coefficient_with_scattering_by_density_of_states_microvolt_per_K": {"300 K": [-264, -97, -17, null], "600 K": [-354, -167, -38, null], "900 K": [-407, -215, -60, null]}, "seebeck_coefficient_by_axis_microvolt_per_K": {"a": {"300 K": [-318, -141, -41, null], "600 K": [-413, -223, -81, null], "900 K": [-470, -279, -120, null]}, "b": {"300 K": [-319, -142, -41, null], "600 K": [-414, -224, -81, null], "900 K": [-471, -280, -120, null]}, "c": {"300 K": [-316, -139, -39, null], "600 K": [-410, -220, -78, null], "900 K": [-468, -276, -117, null]}}, "conductivity_over_relaxation_time_1e18_per_ohm_m_s": {"300 K": [0.1, 1.0, 8.0, null], "600 K": [0.095, 0.93, 7.8, null], "900 K": [0.088, 0.86, 7.5, null]}, "conductivity_over_relaxation_time_by_axis_1e18_per_ohm_m_s": {"a": {"300 K": [0.1, 0.98, 8.0, null], "600 K": [0.094, 0.92, 7.8, null], "900 K": [0.087, 0.85, 7.5, null]}, "b": {"300 K": [0.1, 0.97, 7.9, null], "600 K": [0.093, 0.91, 7.7, null], "900 K": [0.087, 0.85, 7.4, null]}, "c": {"300 K": [0.11, 1.1, 8.1, null], "600 K": [0.1, 0.97, 7.9, null], "900 K": [0.091, 0.89, 7.6, null]}}, "undoped_seebeck_coefficient_microvolt_per_K": {"600 K": -550, "900 K": -387}, "undoped_seebeck_coefficient_with_scattering_by_density_of_states_microvolt_per_K": {"600 K": -918, "900 K": -620}, "undoped_seebeck_coefficient_by_axis_microvolt_per_K": {"a": {"600 K": -412, "900 K": -288}, "b": {"600 K": -486, "900 K": -335}, "c": {"600 K": -778, "900 K": -558}}, "undoped_conductivity_over_relaxation_time_1e18_per_ohm_m_s": {"600 K": 8.9e-05, "900 K": 0.0073}, "undoped_conductivity_over_relaxation_time_by_axis_1e18_per_ohm_m_s": {"a": {"600 K": 9.4e-05, "900 K": 0.0078}, "b": {"600 K": 8.9e-05, "900 K": 0.0074}, "c": {"600 K": 8.3e-05, "900 K": 0.0067}}, "undoped_carriers_of_each_sign_per_cm3": {"600 K": 740000000000000.0, "900 K": 6.8e+16}, "fermi_level_above_the_conduction_band_bottom_eV": {"300 K": [-0.03, 0.05, 0.26, null], "600 K": [-0.12, 0.02, 0.25, null], "900 K": [-0.23, -0.04, 0.23, null]}, "conductivity_mass_in_electron_masses": {"300 K": [0.27, 0.28, 0.35, null], "600 K": [0.3, 0.3, 0.36, null], "900 K": [0.32, 0.33, 0.38, null]}, "seebeck_mass_in_electron_masses": {"300 K": [0.25, 0.26, 0.29, null], "600 K": [0.27, 0.27, 0.3, null], "900 K": [0.28, 0.28, 0.32, null]}, "highest_power_factor_over_relaxation_time_1e10_W_per_m_K2_s": {"300 K": 2.0, "600 K": 5.5, "900 K": 15}, "doping_at_that_power_factor_per_cm3": {"300 K": 1e+19, "600 K": 3e+20, "900 K": 4e+20}, "seebeck_coefficient_at_that_power_factor_microvolt_per_K": {"300 K": -136, "600 K": -51, "900 K": -81}, "with_a_coefficient_of_at_least_100_microvolt_per_K": {"highest_power_factor_over_relaxation_time_1e10_W_per_m_K2_s": {"600 K": 5.5, "900 K": 11}, "doping_at_that_power_factor_per_cm3": {"600 K": 4e+19, "900 K": 2e+20}, "seebeck_coefficient_at_that_power_factor_microvolt_per_K": {"600 K": -133, "900 K": -100}}, "gap_of_these_bands_eV": 1.11}, "ground_state": {"method": "r²SCAN", "program": "dft", "energy_above_hull_meV_per_atom": 71, "magnetic_order": "none"}, "notes_on_the_results": {"notes": ["The bands have a gap of 1.11 eV, against a gap of 1.18 eV without spin–orbit coupling.", "Within 0.3 eV of their bottom, the conduction bands have minima at Γ (one valley).", "The undoped values hang on the gap, and the coefficient above all on the assumption that electrons and holes have the same relaxation time. At 600 and 900 K they hold only for a perfect crystal, since a real one's defects can outnumber so few carriers. At 600 K the coefficient can be tens of μV/K off, since the sums count no state over 18 kT from the Fermi level. At 300 K the gap is too wide for the sums to give them.", "A null Seebeck coefficient at one doping is where the Fermi level would lie over 0.5 eV beyond the gap, which wasn't calculated.", "The highest power factor is sought among the dopings of 10¹⁷ to 10²¹ per cm³ that give the coefficient the carriers' own sign, and leave the Fermi level within 0.5 eV of the gap. At 600 and 900 K it is still rising at one of those limits. At 600 and 900 K its coefficient is under 100 μV/K in size, so the carriers' own conduction of heat would leave a poor thermoelectric."]}, "run_times": {"this_property": ["r²SCAN+SOC single point with band energies, 3 runs (8 atoms, 48 k-points): from 15 s (bands at 86 k-points) to 53 s (bands at 132 k-points) on 16 vCPUs, summing to 97 s.", "BoltzTraP2, band interpolation and Boltzmann transport (8 atoms, 12 bands, 226 irreducible k-points): 5 s on 4 vCPUs (AMD EPYC).", "BoltzTraP2, band interpolation and search for valleys (8 atoms, 12 bands, 226 irreducible k-points): 3 s on 4 vCPUs (AMD EPYC).", "Together these used 26 vCPU-minutes."]}}